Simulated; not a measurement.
{"formula": "Ag5Au6Ge", "space_group": "Immm", "property": "relaxed structure and formation energy", "method": {"name": "r²SCAN", "program": "dft", "known_error": "On alloys and other crystals with few anions or none in our tests, it missed measured formation enthalpies by 0.05 eV per atom and volumes by 1.5% on average. Its competing phases and elements may have used any of our builds. Put on one zero, their energies agreed within 0.13 meV per atom in nine of ten, but about one magnetic run in fifty ended in another state."}, "notes": ["The values with spin–orbit coupling rest on a further run, with no atom moved. All the others leave it out.", "The hull is built from a list of measured and predicted phases of these elements, in the same method. Most of those were relaxed by a learned potential and then loosely by DFT, which in a few left the potential's cell as it was.", "In our tests the cohesive energies of 22 transition metals missed by 0.4 eV per atom on average, and a compound carries its elements' errors in proportion.", "The states at the Fermi level are averaged over about 0.1 eV.", "A label such as Ag1 counts that element's sites, in the structure's order.", "The formation energy is relative to fcc Ag, fcc Au and diamond Ge.", "Our list of phases has no other structure of this formula, so none was compared."], "values": {"formation_energy_eV_per_atom": -0.013, "energy_above_hull_meV_per_atom": 56, "cohesive_energy_eV_per_atom": 3.24, "band_gap_eV": 0.0, "states_at_fermi_level_per_eV_per_atom": 0.3, "unenhanced_sommerfeld_coefficient_mJ_per_K2_per_mol_of_atoms": 0.71, "density_g_per_cm3": 14.24, "volume_Å3_per_atom": 17.43, "magnetic_order": "none", "formation_energy_with_spin_orbit_eV_per_atom": -0.009, "band_gap_with_spin_orbit_eV": 0.0, "states_at_fermi_level_with_spin_orbit_per_eV_per_atom": 0.31, "dimensions_of_bonding": 3, "is_polar": false, "nearest_neighbours_Å": {"Ag–Au": 2.87, "Au–Ge": 2.87, "Ag–Ag": 2.9}, "neighbours": {"Ag1": "4 Ag at 2.90 Å and 8 Au (4 at 2.91 and 4 at 2.94 Å) [cuboctahedron]", "Ag2": "8 Au (2 at 2.87, 4 at 2.89 and 2 at 2.91 Å), 2 Ag at 2.92 Å and 2 Ge at 2.97 Å [cuboctahedron]", "Ag3": "4 Ag (2 at 2.90 and 2 at 2.92 Å) and 8 Au (2 at 2.90 and 6 at 2.92 Å) [cuboctahedron]", "Au1": "2 Ge at 2.87 Å, 6 Ag (2 at 2.90, 2 at 2.91 and 2 at 2.94 Å) and 4 Au at 2.92 Å [cuboctahedron]", "Au2": "7 Ag at 2.87 to 2.92 Å, 1 Ge at 2.88 Å and 4 Au (2 at 2.92 and 2 at 2.94 Å) [cuboctahedron]", "Ge": "8 Au (4 at 2.87 and 4 at 2.88 Å) and 4 Ag at 2.97 Å [cuboctahedron]"}, "lowest_mixture_of_other_formulas": [{"formula": "AgAu", "space_group": "P4/mmm", "share_of_atoms": 0.5, "formation_energy_eV_per_atom": -0.079, "structure_is_by_analogy": true}, {"formula": "Ag2Au3", "space_group": "P4/m", "share_of_atoms": 0.417, "formation_energy_eV_per_atom": -0.071, "structure_is_from": "OQMD"}, {"formula": "Ge", "share_of_atoms": 0.083}], "energy_above_that_mixture_meV_per_atom": 56}, "structure": {"cell": {"a": 4.152, "b": 8.13, "c": 12.395}, "sites": [["Ag", "2a", 0, 0, 0], ["Ag", "4i", 0, 0, 0.3281], ["Ag", "4j", 0.5, 0, 0.1629], ["Au", "4h", 0, 0.2436, 0.5], ["Au", "8l", 0, 0.2527, 0.1661], ["Ge", "2d", 0.5, 0, 0.5]], "relaxed_in": "r²SCAN", "before_relaxation": {"source": "a calculated one from the Alexandria database", "space_group": "Immm", "cell": {"a": 4.133, "b": 8.343, "c": 12.53}, "sites": [["Ag", "2a", 0, 0, 0], ["Ag", "4i", 0, 0, 0.3309], ["Ag", "4j", 0.5, 0, 0.1645], ["Au", "4h", 0, 0.2468, 0.5], ["Au", "8l", 0, 0.2519, 0.1666], ["Ge", "2d", 0.5, 0, 0.5]]}}, "notes_on_the_results": {"notes": ["DFT reaches this structure both by itself and after a learned potential has taken the relaxation's first steps. No distortion of lower symmetry was looked for, except any that an order of spins or orbitals brings, so the crystal may be unstable against one.", "No lower state came from starting with parallel spins."]}, "run_times": {"relaxation_and_ground_state": ["The learned potential PET-MAD, first guess at the structure, which DFT may not use (12 atoms): 14 s on 4 vCPUs (Intel Xeon).", "r²SCAN single point, 5 runs (12 atoms): from 10 s (144 k-points, light settings) to 19 s (144 k-points, spin-polarised, light settings) on 4 vCPUs (AMD EPYC), summing to 75 s.", "r²SCAN single point (12 atoms, 432 k-points): 10 s on 16 vCPUs (AMD EPYC).", "r²SCAN relaxation, 4 runs (12 atoms): from 19 s (189 k-points, 8 steps) to 24 s (432 k-points, 5 steps) on 16 vCPUs (AMD EPYC), summing to 86 s.", "r²SCAN relaxation (12 atoms, 80 k-points, 5 steps): 19 s on 4 vCPUs (AMD EPYC).", "r²SCAN single point with band energies (12 atoms, 288 k-points, bands at 193 k-points): 18 s on 16 vCPUs (AMD EPYC).", "r²SCAN single point with density of states (12 atoms, 128 k-points, 1,024-point k-mesh for the density of states): 10 s on 16 vCPUs (AMD EPYC).", "r²SCAN+SOC single point with density of states (12 atoms, 128 k-points, 1,024-point k-mesh for the density of states): 33 s on 16 vCPUs (AMD EPYC).", "Together these used 49 vCPU-minutes."]}}